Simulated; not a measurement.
{"formula": "Ba2Pd4PtBi3", "space_group": "P-4m2", "property": "optical response and colour of a metal", "method": {"name": "r²SCAN+rVV10", "program": "dft", "known_error": "In our tests on 21 metals, its reflectance near 633 nm missed the measured one by 4 percentage points in the median, but by 19 to 28 in copper, TiN and AuAl₂, and in an earlier test by 38 in VN."}, "notes": ["The spectrum is that of independent particles, without local fields or spin–orbit coupling. The free electrons' damping isn't calculated, but taken as 0.1 eV. The transitions between bands are smeared by 0.1 eV, and their lifetimes, which would smooth peaks and dips, are left out.", "A reflectance is a flat surface's at normal incidence, and the colour is that of its mirror reflection in daylight. They and ε are means over polarisations. The film is free-standing and has that mean ε, and the sunlight is AM1.5G. The sphere is far smaller than the wavelength, and a value for a range is a mean over photon energy. The dip is the lowest clear local minimum from 390 to 750 nm, and its place is only rough.", "The lowest plasmon is taken as the first energy at which ε₁ rises through zero with an ε₂ under 2, or under 5 if that zero is sharp. The strongest peak of energy loss can lie far higher. Over 8 eV ε₁ often grazes zero, so the plasmon can be many eV wide, and another zero could have counted. Its energy hasn't been tested against measurement."], "values": {"unscreened_plasma_energy_of_free_electrons_eV": 3.91, "least_unscreened_plasma_energy_over_polarisations_eV": 2.36, "polarisation_of_plasmon_and_onset": "across c", "lowest_plasmon_eV": 10.75, "interband_onset_eV": null, "reflectance_percent": {"450 nm": 33, "550 nm": 49, "633 nm": 51, "650 nm": 49}, "permittivity_at_633_nm": {"ε1": -1.9, "ε2": 14}, "dip_in_reflectance": {"wavelength_nm": 440, "reflectance_percent": 33}, "interband_ε2": {"0.5 eV": 71, "0.75 eV": 38, "1 eV": 15, "1.25 eV": 15, "1.5 eV": 15, "2 eV": 14, "3 eV": 7.6, "5 eV": 6.4}, "plasmonic_quality_−ε1/ε2_at_633_nm": 0.13, "colour_CIELAB": {"L*": 75, "a*": -2, "b*": 16, "C*": 16}, "sunlight_absorbed_by_an_opaque_piece_percent": 45, "daylight_through_a_10_nm_film_percent": 40, "width_of_hyperbolic_range_eV": 0.0, "absorption_of_a_small_sphere_in_water_um2_per_um3": {"400 to 700 nm": 25, "700 to 1350 nm": 8.8}, "mean_interband_ε2_from_800_to_2500_nm": 26}, "structure": {"cell": {"a": 4.732, "c": 10.966}, "sites": [["Ba", "2g", 0, 0.5, 0.2599], ["Pd", "1a", 0, 0, 0], ["Pd", "1b", 0.5, 0.5, 0], ["Pd", "2g", 0, 0.5, 0.6242], ["Pt", "1c", 0.5, 0.5, 0.5], ["Bi", "1d", 0, 0, 0.5], ["Bi", "2g", 0, 0.5, 0.8735]], "relaxed_in": "r²SCAN+rVV10", "starting_structure": "a calculated one from the Alexandria database"}, "ground_state": {"method": "r²SCAN+rVV10", "program": "dft", "energy_above_hull_meV_per_atom": 78, "magnetic_order": "none"}, "notes_on_the_results": {"notes": ["The free electrons' plasma energy is 3.91 eV (4.5 across c and 2.4 along c). The plasmon is given for light polarised across c, where the crystal conducts best. That polarisation's ε₁ first rises through zero at 1.87 eV, but with an ε₂ of 12 that is too damped to count as a plasmon. The lowest zero that is sharp, or has little loss, is the plasmon at 10.75 eV.", "For light polarised across c, the ε₂ of the transitions between bands is already over 1 at 0.3 eV, the lowest energy that is looked at, so no onset is given. A clear window, in which it stays under 1 just above the plasmon, is looked for only where the plasmon lies under 5 eV.", "At 633 nm, by axis, ε is 0.09 + 13i across c and −5.8 + 16i along c. Depending on the polarisation, it reflects 47% across c and 58% along c, a contrast of 12 points by the unrounded values.", "Between 0.5 and 5 eV, a small sphere of it in water absorbs with its most prominent peak at 2.55 eV, where its cross-section for each volume is 34 μm² per μm³ and ε is −1.4 + 4.8i for the polarisation that absorbs most. By 5 eV that cross-section has risen further, to 61. The sphere's plasmon needs ε₁ near −3.5 and a small ε₂.", "From 4.98 eV to 5.33 eV, ε₁ is negative for one polarisation and positive for another, and that is the widest of several such stretches. But to count as hyperbolic it has to be larger in size than ε₂ in both, and no such range is 0.05 eV wide. Within that stretch it comes nearest at 5.12 eV, where ε is −0.26 + 6.1i across c and 1.1 + 6.6i along c."]}, "run_times": {"this_property": ["r²SCAN+rVV10 single point with independent-particle optics (10 atoms, 256 k-points, 128-point k-mesh for the optics, 185 bands, k·p interpolation between the k-points): 4.4 min on 4 vCPUs (Intel Xeon)."]}}